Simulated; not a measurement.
{"formula": "Y2TeO6", "space_group": "P2_12_12_1", "property": "infrared spectrum", "method": {"name": "r²SCAN, from the harmonic vibrations at Γ and the Born charges", "program": "dft", "known_error": "In our tests of r²SCAN on 200 measured infrared and Raman lines of 41 crystals, half of the frequencies were within 1.6% and nine in ten within 7%, soft ones worst, but no intensity was compared with a measurement."}, "notes": ["By symmetry, the optical modes are 27A, seen in Raman spectra alone; and 26B1 + 26B2 + 26B3, seen in both Raman and infrared spectra.", "Only a few kinds of bond are examined in naming a mode's motion, so it may also stretch others.", "The lines are at their harmonic, transverse frequencies. Stability away from Γ wasn't calculated. Intensities are areas, averaged over directions and for a mole of the formula as it's written. A relative one has the largest as 100, and is null where symmetry forbids the line. Brackets give the direction of the field that is absorbed. Only the main shares of the kinetic energy are given.", "The values leave out spin–orbit coupling.", "The remaining notes are on the crystal's structure and ground state.", "The gap in r²SCAN is typically 20 to 30% too narrow, by our tests."], "caution": "Some of these results are doubtful; see the notes after them.", "values": {"infrared_active_lines": 78, "strongest_line_cm-1": 462, "its_intensity_km_per_mol": 643, "total_intensity_km_per_mol": 6882, "highest_polar_longitudinal_frequency_cm-1": 767, "lines": [{"frequency_cm-1": 86, "symmetry": "A", "relative_intensity": null, "raman_active": true, "kinetic_energy": "Y 38%, Te 36%, O 27%", "motion": "shifts TeO₆ groups"}, {"frequency_cm-1": 89, "symmetry": "B1 (∥ c)", "relative_intensity": 0, "raman_active": true, "kinetic_energy": "Y 51%, Te 33%, O 16%"}, {"frequency_cm-1": 98, "symmetry": "A", "relative_intensity": null, "raman_active": true, "kinetic_energy": "Y 49%, Te 31%, O 20%"}, {"frequency_cm-1": 99, "symmetry": "B2 (∥ b)", "relative_intensity": 0, "raman_active": true, "kinetic_energy": "Te 38%, O 32%, Y 29%", "motion": "shifts TeO₆ groups"}, {"frequency_cm-1": 103, "symmetry": "B1 (∥ c)", "relative_intensity": 0, "raman_active": true, "kinetic_energy": "Te 48%, Y 28%, O 25%", "motion": "shifts TeO₆ groups"}, {"frequency_cm-1": 114, "symmetry": "A", "relative_intensity": null, "raman_active": true, "kinetic_energy": "Y 45%, Te 34%, O 21%"}, {"frequency_cm-1": 124, "symmetry": "B3 (∥ a)", "relative_intensity": 0, "raman_active": true, "kinetic_energy": "Y 52%, O 46%"}, {"frequency_cm-1": 126, "symmetry": "B2 (∥ b)", "relative_intensity": 0, "raman_active": true, "kinetic_energy": "Y 85%"}, {"frequency_cm-1": 129, "symmetry": "A", "relative_intensity": null, "raman_active": true, "kinetic_energy": "Y 51%, O 35%"}, {"frequency_cm-1": 134, "symmetry": "B1 (∥ c)", "relative_intensity": 7, "raman_active": true, "kinetic_energy": "Y 63%, O 26%"}, {"frequency_cm-1": 145, "symmetry": "B2 (∥ b)", "relative_intensity": 2, "raman_active": true, "kinetic_energy": "Y 53%, Te 36%"}, {"frequency_cm-1": 146, "symmetry": "A", "relative_intensity": null, "raman_active": true, "kinetic_energy": "Y 91%"}, {"frequency_cm-1": 148, "symmetry": "B3 (∥ a)", "relative_intensity": 1, "raman_active": true, "kinetic_energy": "Y 72%"}, {"frequency_cm-1": 151, "symmetry": "B3 (∥ a)", "relative_intensity": 0, "raman_active": true, "kinetic_energy": "Y 54%, Te 34%"}, {"frequency_cm-1": 159, "symmetry": "B3 (∥ a)", "relative_intensity": 6, "raman_active": true, "kinetic_energy": "Y 65%, O 18%, Te 17%"}, {"frequency_cm-1": 163, "symmetry": "B1 (∥ c)", "relative_intensity": 0, "raman_active": true, "kinetic_energy": "O 60%, Y 37%"}, {"frequency_cm-1": 166, "symmetry": "B1 (∥ c)", "relative_intensity": 0, "raman_active": true, "kinetic_energy": "Y 64%, O 35%"}, {"frequency_cm-1": 166, "symmetry": "A", "relative_intensity": null, "raman_active": true, "kinetic_energy": "O 53%, Y 36%"}, {"frequency_cm-1": 169, "symmetry": "B3 (∥ a)", "relative_intensity": 3, "raman_active": true, "kinetic_energy": "O 37%, Te 33%, Y 29%"}, {"frequency_cm-1": 173, "symmetry": "B2 (∥ b)", "relative_intensity": 6, "raman_active": true, "kinetic_energy": "O 53%, Y 40%"}, {"frequency_cm-1": 179, "symmetry": "A", "relative_intensity": null, "raman_active": true, "kinetic_energy": "Y 80%"}, {"frequency_cm-1": 180, "symmetry": "B1 (∥ c)", "relative_intensity": 9, "raman_active": true, "kinetic_energy": "O 43%, Y 37%, Te 20%"}, {"frequency_cm-1": 188, "symmetry": "B2 (∥ b)", "relative_intensity": 45, "raman_active": true, "kinetic_energy": "Y 43%, O 42%"}, {"frequency_cm-1": 190, "symmetry": "B3 (∥ a)", "relative_intensity": 2, "raman_active": true, "kinetic_energy": "Y 53%, O 42%"}, {"frequency_cm-1": 192, "symmetry": "B2 (∥ b)", "relative_intensity": 2, "raman_active": true, "kinetic_energy": "Y 63%, O 32%"}, {"frequency_cm-1": 201, "symmetry": "A", "relative_intensity": null, "raman_active": true, "kinetic_energy": "O 55%, Y 42%"}, {"frequency_cm-1": 202, "symmetry": "B3 (∥ a)", "relative_intensity": 10, "raman_active": true, "kinetic_energy": "Y 51%, O 26%, Te 23%"}, {"frequency_cm-1": 210, "symmetry": "B3 (∥ a)", "relative_intensity": 34, "raman_active": true, "kinetic_energy": "Y 61%, O 26%"}, {"frequency_cm-1": 211, "symmetry": "B1 (∥ c)", "relative_intensity": 6, "raman_active": true, "kinetic_energy": "Y 62%, O 35%"}, {"frequency_cm-1": 216, "symmetry": "B2 (∥ b)", "relative_intensity": 0, "raman_active": true, "kinetic_energy": "Y 50%, O 32%, Te 18%"}, {"frequency_cm-1": 218, "symmetry": "A", "relative_intensity": null, "raman_active": true, "kinetic_energy": "O 56%, Y 39%"}, {"frequency_cm-1": 222, "symmetry": "B1 (∥ c)", "relative_intensity": 5, "raman_active": true, "kinetic_energy": "Y 60%, O 37%"}, {"frequency_cm-1": 223, "symmetry": "A", "relative_intensity": null, "raman_active": true, "kinetic_energy": "O 59%, Y 30%"}, {"frequency_cm-1": 223, "symmetry": "B2 (∥ b)", "relative_intensity": 2, "raman_active": true, "kinetic_energy": "Y 51%, O 44%"}, {"frequency_cm-1": 233, "symmetry": "B2 (∥ b)", "relative_intensity": 1, "raman_active": true, "kinetic_energy": "Y 67%, O 28%"}, {"frequency_cm-1": 239, "symmetry": "B1 (∥ c)", "relative_intensity": 29, "raman_active": true, "kinetic_energy": "Y 69%, O 19%"}, {"frequency_cm-1": 250, "symmetry": "B3 (∥ a)", "relative_intensity": 0, "raman_active": true, "kinetic_energy": "O 80%, Y 18%"}, {"frequency_cm-1": 254, "symmetry": "B3 (∥ a)", "relative_intensity": 12, "raman_active": true, "kinetic_energy": "Y 58%, O 22%, Te 19%"}, {"frequency_cm-1": 259, "symmetry": "A", "relative_intensity": null, "raman_active": true, "kinetic_energy": "Y 44%, O 38%, Te 18%"}, {"frequency_cm-1": 268, "symmetry": "B1 (∥ c)", "relative_intensity": 21, "raman_active": true, "kinetic_energy": "O 80%, Y 16%", "motion": "stretches Y–O"}, {"frequency_cm-1": 273, "symmetry": "B2 (∥ b)", "relative_intensity": 7, "raman_active": true, "kinetic_energy": "O 59%, Y 27%"}, {"frequency_cm-1": 276, "symmetry": "B2 (∥ b)", "relative_intensity": 0, "raman_active": true, "kinetic_energy": "O 59%, Te 22%, Y 19%"}, {"frequency_cm-1": 277, "symmetry": "B3 (∥ a)", "relative_intensity": 2, "raman_active": true, "kinetic_energy": "O 79%"}, {"frequency_cm-1": 279, "symmetry": "A", "relative_intensity": null, "raman_active": true, "kinetic_energy": "O 47%, Y 28%, Te 25%"}, {"frequency_cm-1": 292, "symmetry": "B1 (∥ c)", "relative_intensity": 0, "raman_active": true, "kinetic_energy": "O 61%, Y 24%"}, {"frequency_cm-1": 305, "symmetry": "B1 (∥ c)", "relative_intensity": 1, "raman_active": true, "kinetic_energy": "O 85%", "motion": "bends TeO₆ groups"}, {"frequency_cm-1": 305, "symmetry": "B3 (∥ a)", "relative_intensity": 0, "raman_active": true, "kinetic_energy": "O 79%"}, {"frequency_cm-1": 312, "symmetry": "A", "relative_intensity": null, "raman_active": true, "kinetic_energy": "O 88%", "motion": "bends TeO₆ groups"}, {"frequency_cm-1": 317, "symmetry": "B2 (∥ b)", "relative_intensity": 0, "raman_active": true, "kinetic_energy": "O 84%", "motion": "bends TeO₆ groups"}, {"frequency_cm-1": 328, "symmetry": "B2 (∥ b)", "relative_intensity": 14, "raman_active": true, "kinetic_energy": "O 82%, Te 17%", "motion": "bends TeO₆ groups"}, {"frequency_cm-1": 330, "symmetry": "B3 (∥ a)", "relative_intensity": 9, "raman_active": true, "kinetic_energy": "O 92%", "motion": "bends TeO₆ groups"}, {"frequency_cm-1": 334, "symmetry": "A", "relative_intensity": null, "raman_active": true, "kinetic_energy": "O 81%", "motion": "bends TeO₆ groups"}, {"frequency_cm-1": 337, "symmetry": "B1 (∥ c)", "relative_intensity": 0, "raman_active": true, "kinetic_energy": "O 74%", "motion": "bends TeO₆ groups"}, {"frequency_cm-1": 340, "symmetry": "B2 (∥ b)", "relative_intensity": 0, "raman_active": true, "kinetic_energy": "O 97%", "motion": "bends TeO₆ groups"}, {"frequency_cm-1": 341, "symmetry": "A", "relative_intensity": null, "raman_active": true, "kinetic_energy": "O 98%", "motion": "bends TeO₆ groups"}, {"frequency_cm-1": 346, "symmetry": "B3 (∥ a)", "relative_intensity": 16, "raman_active": true, "kinetic_energy": "O 81%, Te 16%", "motion": "bends TeO₆ groups"}, {"frequency_cm-1": 350, "symmetry": "B1 (∥ c)", "relative_intensity": 7, "raman_active": true, "kinetic_energy": "O 82%", "motion": "bends TeO₆ groups"}, {"frequency_cm-1": 363, "symmetry": "B2 (∥ b)", "relative_intensity": 24, "raman_active": true, "kinetic_energy": "O 89%", "motion": "bends TeO₆ groups"}, {"frequency_cm-1": 368, "symmetry": "A", "relative_intensity": null, "raman_active": true, "kinetic_energy": "O 91%", "motion": "bends TeO₆ groups"}, {"frequency_cm-1": 384, "symmetry": "B3 (∥ a)", "relative_intensity": 52, "raman_active": true, "kinetic_energy": "O 91%", "motion": "bends TeO₆ groups"}, {"frequency_cm-1": 390, "symmetry": "B1 (∥ c)", "relative_intensity": 40, "raman_active": true, "kinetic_energy": "O 83%", "motion": "bends TeO₆ groups"}, {"frequency_cm-1": 410, "symmetry": "B1 (∥ c)", "relative_intensity": 97, "raman_active": true, "kinetic_energy": "O 73%, Te 25%", "motion": "bends TeO₆ groups"}, {"frequency_cm-1": 421, "symmetry": "A", "relative_intensity": null, "raman_active": true, "kinetic_energy": "O 75%, Te 23%", "motion": "bends TeO₆ groups"}, {"frequency_cm-1": 424, "symmetry": "B2 (∥ b)", "relative_intensity": 38, "raman_active": true, "kinetic_energy": "O 87%", "motion": "bends TeO₆ groups"}, {"frequency_cm-1": 427, "symmetry": "A", "relative_intensity": null, "raman_active": true, "kinetic_energy": "O 86%", "motion": "bends TeO₆ groups"}, {"frequency_cm-1": 432, "symmetry": "B3 (∥ a)", "relative_intensity": 19, "raman_active": true, "kinetic_energy": "O 94%", "motion": "bends TeO₆ groups"}, {"frequency_cm-1": 457, "symmetry": "B3 (∥ a)", "relative_intensity": 64, "raman_active": true, "kinetic_energy": "O 90%", "motion": "bends TeO₆ groups"}, {"frequency_cm-1": 462, "symmetry": "B2 (∥ b)", "relative_intensity": 100, "raman_active": true, "kinetic_energy": "O 87%", "motion": "bends TeO₆ groups"}, {"frequency_cm-1": 463, "symmetry": "B1 (∥ c)", "relative_intensity": 7, "raman_active": true, "kinetic_energy": "O 92%", "motion": "bends TeO₆ groups"}, {"frequency_cm-1": 476, "symmetry": "B1 (∥ c)", "relative_intensity": 13, "raman_active": true, "kinetic_energy": "O 86%", "motion": "bends TeO₆ groups"}, {"frequency_cm-1": 490, "symmetry": "B2 (∥ b)", "relative_intensity": 4, "raman_active": true, "kinetic_energy": "O 92%", "motion": "bends TeO₆ groups"}, {"frequency_cm-1": 494, "symmetry": "A", "relative_intensity": null, "raman_active": true, "kinetic_energy": "O 89%", "motion": "bends TeO₆ groups"}, {"frequency_cm-1": 506, "symmetry": "A", "relative_intensity": null, "raman_active": true, "kinetic_energy": "O 96%", "motion": "bends TeO₆ groups"}, {"frequency_cm-1": 507, "symmetry": "B3 (∥ a)", "relative_intensity": 51, "raman_active": true, "kinetic_energy": "O 95%", "motion": "bends TeO₆ groups"}, {"frequency_cm-1": 515, "symmetry": "B2 (∥ b)", "relative_intensity": 24, "raman_active": true, "kinetic_energy": "O 92%", "motion": "bends TeO₆ groups"}, {"frequency_cm-1": 518, "symmetry": "B1 (∥ c)", "relative_intensity": 35, "raman_active": true, "kinetic_energy": "O 96%", "motion": "bends TeO₆ groups"}, {"frequency_cm-1": 530, "symmetry": "A", "relative_intensity": null, "raman_active": true, "kinetic_energy": "O 94%", "motion": "stretches Te–O antisymmetrically"}, {"frequency_cm-1": 543, "symmetry": "B3 (∥ a)", "relative_intensity": 9, "raman_active": true, "kinetic_energy": "O 95%", "motion": "stretches Y–O"}, {"frequency_cm-1": 554, "symmetry": "B3 (∥ a)", "relative_intensity": 6, "raman_active": true, "kinetic_energy": "O 97%", "motion": "stretches Y–O"}, {"frequency_cm-1": 564, "symmetry": "B1 (∥ c)", "relative_intensity": 3, "raman_active": true, "kinetic_energy": "O 96%", "motion": "bends TeO₆ groups"}, {"frequency_cm-1": 568, "symmetry": "A", "relative_intensity": null, "raman_active": true, "kinetic_energy": "O 99%", "motion": "bends TeO₆ groups"}, {"frequency_cm-1": 574, "symmetry": "B3 (∥ a)", "relative_intensity": 12, "raman_active": true, "kinetic_energy": "O 93%", "motion": "bends TeO₆ groups"}, {"frequency_cm-1": 578, "symmetry": "B2 (∥ b)", "relative_intensity": 2, "raman_active": true, "kinetic_energy": "O 97%", "motion": "bends TeO₆ groups"}, {"frequency_cm-1": 592, "symmetry": "B1 (∥ c)", "relative_intensity": 4, "raman_active": true, "kinetic_energy": "O 98%", "motion": "stretches Te–O antisymmetrically"}, {"frequency_cm-1": 600, "symmetry": "B3 (∥ a)", "relative_intensity": 0, "raman_active": true, "kinetic_energy": "O 100%", "motion": "stretches Te–O antisymmetrically"}, {"frequency_cm-1": 603, "symmetry": "B2 (∥ b)", "relative_intensity": 4, "raman_active": true, "kinetic_energy": "O 96%", "motion": "stretches Te–O antisymmetrically"}, {"frequency_cm-1": 620, "symmetry": "B1 (∥ c)", "relative_intensity": 0, "raman_active": true, "kinetic_energy": "O 99%", "motion": "stretches Te–O antisymmetrically"}, {"frequency_cm-1": 622, "symmetry": "B2 (∥ b)", "relative_intensity": 2, "raman_active": true, "kinetic_energy": "O 98%", "motion": "stretches Te–O antisymmetrically"}, {"frequency_cm-1": 622, "symmetry": "A", "relative_intensity": null, "raman_active": true, "kinetic_energy": "O 98%", "motion": "stretches Te–O antisymmetrically"}, {"frequency_cm-1": 641, "symmetry": "B2 (∥ b)", "relative_intensity": 39, "raman_active": true, "kinetic_energy": "O 95%", "motion": "stretches Te–O antisymmetrically"}, {"frequency_cm-1": 644, "symmetry": "B3 (∥ a)", "relative_intensity": 56, "raman_active": true, "kinetic_energy": "O 95%", "motion": "stretches Te–O antisymmetrically"}, {"frequency_cm-1": 647, "symmetry": "A", "relative_intensity": null, "raman_active": true, "kinetic_energy": "O 92%", "motion": "stretches Te–O antisymmetrically"}, {"frequency_cm-1": 649, "symmetry": "B1 (∥ c)", "relative_intensity": 0, "raman_active": true, "kinetic_energy": "O 95%", "motion": "stretches Te–O antisymmetrically"}, {"frequency_cm-1": 657, "symmetry": "B2 (∥ b)", "relative_intensity": 29, "raman_active": true, "kinetic_energy": "O 92%", "motion": "stretches Te–O antisymmetrically"}, {"frequency_cm-1": 658, "symmetry": "A", "relative_intensity": null, "raman_active": true, "kinetic_energy": "O 94%", "motion": "stretches Te–O antisymmetrically"}, {"frequency_cm-1": 675, "symmetry": "B1 (∥ c)", "relative_intensity": 10, "raman_active": true, "kinetic_energy": "O 89%", "motion": "stretches Te–O antisymmetrically"}, {"frequency_cm-1": 689, "symmetry": "A", "relative_intensity": null, "raman_active": true, "kinetic_energy": "O 94%", "motion": "stretches Te–O antisymmetrically"}, {"frequency_cm-1": 691, "symmetry": "B2 (∥ b)", "relative_intensity": 3, "raman_active": true, "kinetic_energy": "O 90%", "motion": "stretches Te–O antisymmetrically"}, {"frequency_cm-1": 695, "symmetry": "B1 (∥ c)", "relative_intensity": 40, "raman_active": true, "kinetic_energy": "O 95%", "motion": "stretches Te–O antisymmetrically"}, {"frequency_cm-1": 715, "symmetry": "B3 (∥ a)", "relative_intensity": 2, "raman_active": true, "kinetic_energy": "O 96%", "motion": "stretches Te–O"}, {"frequency_cm-1": 721, "symmetry": "B3 (∥ a)", "relative_intensity": 2, "raman_active": true, "kinetic_energy": "O 85%", "motion": "stretches Te–O antisymmetrically"}, {"frequency_cm-1": 732, "symmetry": "B1 (∥ c)", "relative_intensity": 8, "raman_active": true, "kinetic_energy": "O 98%", "motion": "stretches Te–O symmetrically"}, {"frequency_cm-1": 736, "symmetry": "A", "relative_intensity": null, "raman_active": true, "kinetic_energy": "O 99%", "motion": "stretches Te–O"}, {"frequency_cm-1": 742, "symmetry": "B2 (∥ b)", "relative_intensity": 3, "raman_active": true, "kinetic_energy": "O 97%", "motion": "stretches Te–O"}, {"frequency_cm-1": 759, "symmetry": "B3 (∥ a)", "relative_intensity": 3, "raman_active": true, "kinetic_energy": "O 90%", "motion": "stretches Te–O"}]}, "structure": {"cell": {"a": 5.264, "b": 9.074, "c": 9.944}, "sites": [["Y", "4a", 0.02, 0.1037, 0.4619], ["Y", "4a", 0.0381, 0.2173, 0.8649], ["Te", "4a", 0.0386, 0.4949, 0.352], ["O", "4a", 0.0858, 0.8452, 0.0289], ["O", "4a", 0.1676, 0.9482, 0.2985], ["O", "4a", 0.1824, 0.6402, 0.8214], ["O", "4a", 0.1874, 0.6402, 0.2386], ["O", "4a", 0.2321, 0.1139, 0.0701], ["O", "4a", 0.2428, 0.5853, 0.4944]], "relaxed_in": "r²SCAN", "starting_structure": "a measured one from the Crystallography Open Database"}, "ground_state": {"method": "r²SCAN", "program": "dft", "energy_above_hull_meV_per_atom": 0, "magnetic_order": "none"}, "notes_on_the_results": {"notes": ["The second strongest line, at 410 cm⁻¹, is 97% as strong as the strongest, so a small error could make them change places.", "The Born charges, as means over directions and each element's atoms, are 3.88 for Y, 4.99 for Te and −2.12 for O. A line's dipole needn't follow from the mean Born charges, since their principal values run from −2.96 to −1.19 for O.", "The remaining notes are on the crystal's structure and ground state.", "Learned potentials relaxed some other structures of this formula and put them higher, and DFT didn't calculate them, so one may still be lower."]}, "run_times": {"this_property": ["r²SCAN DFPT Γ-point phonons, permittivity and Born charges with their ground state (36 atoms, 24 k-points, further k-points of its own for the field's response): 4.6 min on 16 vCPUs (AMD EPYC)."]}}